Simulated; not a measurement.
{"formula": "Cs4Mg3H10", "space_group": "Cmce", "property": "point defect", "of": {"defect": "Ba on Cs's site", "site": ["Cs", "8f", 0, 0.0464, 0.3609]}, "method": {"name": "r²SCAN supercell at one k-point, searched from several starting structures in PBEsol, corrected for its size, and set against HSE06's band edges", "program": "VASP 6.6.1, with our DFT code for the band edges and the permittivity, and pydefect 0.10.1 for the correction"}, "notes": ["The remaining notes are on the crystal's structure and ground state.", "The measured crystal that matches it was made under high pressure, and may be only metastable at normal pressure.", "The gap in r²SCAN is typically 20 to 30% too narrow, by our tests."], "caution": "Some of these results are doubtful; see the notes after them.", "values": {"host_band_gap_eV": 4.27, "stable_charges": [1, 0], "further_charges_may_be_stable": true, "transition_levels": [{"charges": "+1/0", "above_valence_band_eV": null, "below_conduction_band_eV": null}], "formation_energy_with_fermi_level_at_valence_band_top_eV": {"+1": -2.56, "0": null}, "formation_energy_with_fermi_level_in_mid_gap_eV": -0.43, "growth_for_these_energies": {"chemical_potentials_from_elements_at_0_K_eV": {"Ba": -0.81, "Cs": 0.0}, "in_equilibrium_with": ["elemental Cs", "elemental Mg", "solid Ba₂MgH₆ from the Materials Project"]}, "unpaired_electrons": {"+1": 0, "0": 1}}, "structure": {"cell": {"a": 6.236, "b": 14.729, "c": 13.708}, "sites": [["Cs", "8f", 0, 0.0464, 0.3609], ["Cs", "8f", 0, 0.2459, 0.1056], ["Mg", "4a", 0, 0, 0], ["Mg", "8f", 0, 0.1168, 0.8441], ["H", "8e", 0.25, 0.3918, 0.25], ["H", "8f", 0, 0.0235, 0.1416], ["H", "8f", 0, 0.2553, 0.3535], ["H", "16g", 0.2056, 0.0945, 0.9603]], "relaxed_in": "r²SCAN", "starting_structure": "a measured one, of the deuterated compound, from the Crystallography Open Database"}, "ground_state": {"method": "r²SCAN", "program": "our DFT code", "energy_above_hull_meV_per_atom": 0, "magnetic_order": "none"}, "notes_on_the_results": {"notes": ["Charges from +1 to −1 were calculated, in a supercell of 102 atoms whose images lie 11.9 Å apart. There, at one mean-value k-point, away from Γ, VASP relaxed 13 defect structures with PBEsol, and then, with r²SCAN, the best at each charge that the defect held. A relaxation stops, often at its first step in the second functional, once it is predicted to gain under 4 meV more in the first or 8 meV in the second, and that gain is counted. One that runs out of steps may have up to 50 meV left. The size correction (after Kumagai and Oba) uses a static permittivity of 7.1 to 9.8 by axis. Of two sites it is on the one that is lowest at a charge of +1, by 0.18 eV in PBEsol. Its other charges were started only there, and on another site its levels may differ.", "Aligned by the mean electrostatic potential, HSE06's valence-band top lies 0.42 eV below r²SCAN's, and its conduction-band bottom 0.11 eV above r²SCAN's, whose gap is 3.75 eV with the supercell's settings. Unless it is said below, a deep level stays put while those edges move, so its depth changes by that edge's shift.", "It isn't known whether the defect can turn negative.", "At a charge of +1, it has 10 H at 2.68 to 3.16 Å, where Cs had 10 H at 3.02 to 3.15 Å, and lies 0.3 Å off the site. At a charge of 0 the defect has the localised electron. 52% of its orbital is on one Ba, with 23% in all on three Cs, up to 4.6 Å away. The Ba's 9 bonds to H, of 2.68 to 2.96 Å, change by between −0.03 and +0.31 Å. The Ba moves 0.21 Å relative to those neighbours. Farther out, one H at 3.16 Å moves most, by 0.28 Å.", "By these energies the crystal can't form from H₂ at 1000 K and 1 bar (−0.71 eV for H), so the growth that needs the least of that gas is taken, whether or not it is the best.", "The following capture's numbers are only for information, and aren't settled, since the energy of one of its two charges isn't. At a charge of 0 the defect can capture a hole from the valence-band top, which frees 3.61 eV. The atoms then move, by 3.5 amu^½ Å in mass-weighted distance, and give 0.57 eV to phonons, so the emission peaks at 3.03 eV. Of that relaxation, 0.27 eV is the correction for the cell's size, mostly for the ions' polarisation beyond it. The motion and its forces are only those within the cell. By the forces that set off that motion, the phonons' mean energy is 83 meV, and so the Huang–Rhys factor is 6.9. That makes the band 0.51 eV wide at half its height in the cold, and 0.53 eV at 300 K. The two states' parabolas cross 4.0 eV up, which is the classical barrier to capture without light. Any error in HSE06's gap passes into these energies.", "At a charge of −1 the extra electrons spread widely from each of the search's usual starting structures that settled in PBEsol, whose conduction band lies too low. So four distorted starting structures were relaxed again at a k-point where that band lies 0.29 eV higher. None gave a settled structure with those electrons localised in the gap. A DX centre isn't ruled out.", "At a charge of 0 the electron is loosely trapped. In our tests such ones came out up to 1.1 eV deeper than in HSE06, so that charge's energy and levels aren't settled.", "These numbers aren't settled, and are only for information. With the Fermi level at the valence-band top, the formation energy came out at 1.05 eV at a charge of 0. A localised carrier's energy is from an orbital of the distorted cell without it, and moves with its band edge from r²SCAN to HSE06. Counted from the valence-band top, the runs put the level (+1/0) at 3.61 eV.", "With the Fermi level less than 2.56 eV above the valence-band top its energy is below zero, so it would form until it had pushed the Fermi level back.", "Only the nearest neighbours are listed, so longer bonds may be left out. HSE06 often makes so wide a gap too narrow, by a few tenths of an eV or, in the widest, by over 2 eV, so levels may lie further from one edge or both than is given, and one just inside the true gap may be missed. The edges' error also passes into the formation energies of charged states, and of those with a shallow or localised carrier."], "on_the_method": {"known_error": "Twenty donors' levels were 0.15 eV from measured ones on average, but the seven deeper than 0.1 eV were 0.4 off and the worst 1.4; formation energies were 0.5 eV off for Schottky and Frenkel pairs, nearly all in halides, and a like calculation of neutral oxygen vacancies was 0.8 eV off."}}, "run_times": {"this_property": ["Our DFT code, r²SCAN single point (34 atoms, 16 k-points): 19 s on 4 vCPUs (Intel Xeon).", "Our DFT code, HSE06 single point with band energies (34 atoms, 12 k-points, bands at 2 k-points): 2.5 min on 16 vCPUs (AMD EPYC).", "Our DFT code, r²SCAN single point with band energies (34 atoms, 40 k-points, bands at 4 k-points): 7 s on 16 vCPUs (AMD EPYC).", "Our DFT code, r²SCAN DFPT Γ-point phonons, permittivity and Born charges with their ground state (34 atoms, 16 k-points, further k-points of its own for the field's response): 74 s on 16 vCPUs (AMD EPYC).", "pydefect, finite-size charge corrections, 18 runs: 2 to 4 s each on 4 vCPUs (AMD EPYC), summing to 47 s.", "Its runs, timed or not, include those on the perfect crystal, and any on an element, but not those behind its hull of competing phases."]}}